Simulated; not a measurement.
{"formula": "Na2UTaO6", "space_group": "P4mm", "property": "refractive index and optical absorption", "method": {"name": "r²SCAN+U by independent particles, moved to HSE06's gap, without excitons, local fields, phonons or spin–orbit coupling", "program": "dft", "known_error": "We have no test on magnets, and in our tests on 54 other crystals with direct gaps over 1.2 eV, it missed the refractive index measured below the gap by 3% on average."}, "notes": ["In a magnet one shift for all transitions is crude, and those within an ion's own shell, which colour many such crystals, are missing. With uranium, spin–orbit coupling could lower the edge by anything from almost nothing to about 1.2 eV, and no value from this spectrum is corrected for that. If p, d or f levels of uranium form a band edge, spin–orbit coupling mixes them, which can brighten a weak or forbidden transition, though not one that parity forbids. r²SCAN+U misplaces the f levels of uranium, so the transitions from or to them are unreliable.", "Spin–orbit coupling, which is left out, splits a partly filled f shell, and may change the gap and this spectrum markedly.", "The onsets share the error of HSE06's gap. We have no test on such magnets, and in our tests on four magnetic dioxides of actinides HSE06 missed the measured gap by 0.3 eV on average.", "The remaining notes are on the crystal's structure and ground state.", "The ground state's moments on uranium are the spins alone, without the orbital moments that spin–orbit coupling brings. The real moments on uranium, and their order, may be quite different, or they may vanish.", "In our tests on UO₂, CeO₂ and CeF₃, the gap in r²SCAN+U was about 1 to 3 eV too narrow (against the measured gaps in Chen and Kaltsoyannis, J. Phys. Chem. C 126, 11426, 2022; Lukens et al., Chemical Science, 2023; and Itoh et al., Journal of Luminescence, 2009).", "With spin–orbit coupling a gap in r²SCAN+U is usually too narrow, so it needn't be nearer the real one than the gap without.", "r²SCAN+U can choose the wrong magnetic order, or give one to a crystal that really has none."], "structure": {"cell": {"a": 5.779, "c": 4.227}, "sites": [["Na", "2c", 0.5, 0, 0], ["U", "1a", 0, 0, 0.3971], ["Ta", "1b", 0.5, 0.5, 0.4416], ["O", "1a", 0, 0, 0.8937], ["O", "1b", 0.5, 0.5, 0.8748], ["O", "4d", 0.2615, 0.2615, 0.3645]], "relaxed_in": "r²SCAN+U (U = 1 eV on uranium)", "starting_structure": "a calculated one from the Alexandria database"}, "values": {"refractive_index_at_long_wavelengths": 1.96, "electronic_permittivity": 3.84, "refractive_index_at_589_nm": 2.0, "refractive_index_at_589_nm_by_polarisation": {"across c": 2.0, "along c": 2.01}, "birefringence_at_long_wavelengths": 0.007, "birefringence_at_589_nm": 0.005, "abbe_number": 29, "onset_of_direct_absorption_at_1_per_μm_eV": 5.05, "onset_above_band_gap_eV": 1.25, "onset_of_direct_absorption_at_10_per_μm_eV": 5.16, "direct_absorption_at_589_nm_per_μm": 0, "efficiency_of_an_ideal_solar_cell_0.5_μm_thick_by_direct_absorption_percent": 0.0}, "ground_state": {"method": "r²SCAN+U", "program": "dft", "energy_above_hull_meV_per_atom": 69, "magnetic_order": "antiferromagnetic"}, "notes_on_the_results": {"notes": ["Every transition is moved up by 1.23 eV, which makes the least direct gap 3.81 eV, as in HSE06. That is also its band gap, to within 0.02 eV.", "The transition across r²SCAN+U's least direct gap is forbidden or nearly so: its Kane energy 2|p|²/m is under 0.01 eV. The first transition at that point whose mean Kane energy is 1 eV or more lies 1.87 eV higher.", "Direct absorption that is under 1 per μm, but can still matter in a thick piece, begins at the least direct gap of 3.81 eV.", "The polarisations' onsets lie close together: their spread, from where one reaches 1 per μm to where all do, is 0.03 eV.", "Up to 11 eV, the mean ε₂, smoothed by 0.1 eV, has peaks of 6.8 at 7.9 eV and 3.7 at 10.4 eV."]}, "run_times": {"this_property": ["HSE06 single point with band energies, 2 runs (20 atoms, 36 k-points, bands at 4 k-points, spin-polarised): 5.7 to 11 min each on 16 vCPUs (Intel Xeon).", "PBEsol+U single point, 2 runs (20 atoms, 8 k-points, spin-polarised): 12 to 13 s each on 4 vCPUs (Intel Xeon).", "PBEsol+U search for the lowest filling of the orbitals (20 atoms, 8 k-points, spin-polarised, light settings): 38 s on 4 vCPUs (Intel Xeon).", "r²SCAN+U single point with independent-particle optics, 2 runs (20 atoms, 192 k-points, spin-polarised): 69 s (1 k-point for the optics, 66 empty bands) and 34 min (95 empty bands, k·p interpolation between the k-points) on 16 vCPUs (Intel Xeon).", "Together these used 14 vCPU-hours."]}}